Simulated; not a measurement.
{"material": "amorphous Sn₈₀Hf₁₅In₅ oxide", "nominal_atomic_percent": {"Hf": 5.04, "In": 1.68, "O": 66.39, "Sn": 26.89}, "how_its_cells_were_made": "The learned potential PET-MAD-S 1.6 cooled 6 melts of about 101 atoms (starting temperature 3300 to 3800 K) at 73 to 83 K/ps, with its pressure corrected to DFT's, to 45% of their starting temperature, and then to 300 K in a few ps. VASP, in r²SCAN+rVV10 without spin, then relaxed each glass's atoms and volume at 0 K. Springs kept the hot anions from pairing. So fast a quench leaves more disorder than a real glass has, and the composition may really crystallise or unmix.", "cell": "Number 3 of 6. One cell's values scatter about the glass's.", "atoms_in_the_cell": {"Hf": 5, "In": 2, "O": 67, "Sn": 27}, "structure": {"method": "A learned potential's quench, last relaxed in r²SCAN+rVV10 by our DFT code.", "cubic_cell_side_angstrom": 10.804, "positions_angstrom": {"Hf": [[9.71, 0.62, 7.98], [0.7, 3.9, 9.29], [8.37, 0.36, 5.13], [8.14, 2.87, 2.0], [6.0, 0.7, 7.6]], "In": [[2.88, 9.35, 7.3], [0.06, 8.85, 9.83]], "O": [[9.34, 4.2, 10.24], [6.06, 2.7, 8.34], [2.02, 2.45, 8.3], [3.48, 10.33, 9.18], [7.81, 1.79, 3.67], [8.32, 4.96, 1.99], [0.99, 2.37, 10.69], [0.16, 5.02, 7.55], [9.01, 9.93, 9.54], [10.14, 10.55, 6.19], [0.1, 10.04, 1.17], [5.17, 8.3, 3.55], [5.71, 10.76, 0.68], [9.08, 1.32, 0.84], [7.22, 7.55, 6.73], [3.45, 2.85, 1.83], [2.65, 4.74, 9.16], [5.96, 7.65, 0.83], [1.18, 1.6, 3.16], [2.54, 7.26, 2.48], [0.5, 8.5, 3.29], [8.85, 1.88, 6.4], [9.83, 10.57, 3.68], [4.6, 5.41, 3.29], [4.94, 6.64, 5.93], [5.36, 5.28, 8.26], [7.28, 5.68, 4.81], [10.22, 3.05, 2.14], [4.9, 9.64, 6.7], [7.04, 9.73, 4.42], [3.64, 2.27, 4.53], [7.56, 6.99, 9.4], [2.43, 10.19, 3.51], [7.84, 9.88, 1.6], [2.26, 6.45, 5.57], [1.86, 7.57, 8.34], [1.8, 8.25, 0.03], [4.05, 2.42, 10.05], [6.42, 1.17, 5.75], [7.85, 10.3, 7.1], [2.0, 4.67, 3.79], [8.37, 7.69, 3.19], [2.34, 0.39, 0.98], [10.4, 6.62, 5.15], [4.05, 5.79, 0.43], [7.95, 1.35, 8.97], [6.38, 9.87, 9.18], [6.93, 2.27, 0.37], [1.31, 8.66, 6.05], [5.49, 3.95, 5.61], [0.72, 5.59, 10.52], [8.09, 4.45, 7.55], [6.14, 3.32, 2.57], [0.69, 2.74, 5.66], [9.56, 4.09, 4.62], [2.1, 0.21, 6.1], [3.12, 4.04, 6.62], [4.19, 1.57, 7.34], [5.13, 0.68, 3.19], [9.76, 7.72, 0.61], [9.97, 7.95, 8.08], [0.68, 10.8, 9.02], [6.34, 4.53, 10.6], [10.64, 5.76, 2.62], [10.2, 2.6, 8.33], [4.33, 7.66, 9.36], [3.98, 9.06, 1.42]], "Sn": [[3.18, 1.19, 2.84], [3.77, 5.15, 5.06], [4.79, 9.33, 10.38], [2.36, 1.1, 9.79], [7.61, 0.24, 10.69], [7.66, 3.4, 9.34], [0.76, 10.12, 4.82], [4.17, 3.54, 8.31], [9.76, 3.63, 6.59], [2.54, 2.11, 6.28], [8.0, 8.56, 8.28], [8.89, 5.92, 3.83], [1.23, 6.61, 3.84], [4.5, 6.95, 2.13], [0.5, 3.43, 3.77], [6.05, 9.82, 2.55], [5.76, 2.39, 4.33], [5.8, 6.36, 10.01], [1.99, 9.16, 1.81], [2.56, 6.56, 9.99], [6.56, 5.48, 6.6], [5.07, 3.25, 0.84], [5.88, 8.38, 5.46], [9.76, 5.74, 0.75], [0.57, 6.94, 6.9], [0.21, 1.28, 1.37], [9.51, 8.97, 2.3]]}}, "density": {"method": "The volume that VASP's r²SCAN+rVV10 gave after the learned potential's quench.", "known_error": "It was 4% from the measured density (root mean square) in 45 oxide glasses and dense films.", "g_per_cm3": 7.11}, "thermal_conductivity": {"method": "Calculated by the harmonic theory of Allen and Feldman, in r²SCAN+rVV10 without spin, by our plane-wave PAW DFT code. That relaxed the cell's atoms again at its volume, to 0.003 eV/Å, and found its force constants by perturbation theory, at 500 eV and Γ. They were interpolated to 4×4×4 wavevectors, with the long-ranged forces of the Born charges. A mode's diffusivity sums its couplings to the others by the heat flux, and we gave that sum's delta function a Gaussian's standard deviation of 1.1 meV, which is four spacings of the lower half of the modes. The modes have Bose–Einstein statistics, and the structure is frozen at every temperature. Anharmonicity, the long free paths of sound waves, any electrons' heat and a film's interfaces are left out.", "known_error": "It usually reads low, and it failed its check on films. For about 55 bulk oxide glasses at room temperature, it gave a median 0.8 of the measured value, and 0.65 to 1.1 for eight in ten. About a quarter of those were measured as diffusivities, which we multiplied by our own heat capacities. For 19 oxide and nitride films the median was 0.8 too, but that range was 0.5 to 1.6, and it predicted the changes between one laboratory's films no better than assuming none. In–Zn and In–Ga–Zn oxides read 0.45 to 0.75, and no oxide of Hf or Zr could be checked. Other temperatures are nearly unchecked, and the cold values can be much lower still, as Si₃N₄'s was at 100 K.", "at_300_k_w_per_m_k": 0.853, "along_x_y_and_z_at_300_k_w_per_m_k": [0.856, 0.848, 0.855], "by_temperature_w_per_m_k": {"100 K": 0.448, "150 K": 0.605, "200 K": 0.717, "250 K": 0.796, "300 K": 0.853, "400 K": 0.922, "500 K": 0.961, "600 K": 0.984}}, "dielectric_response": {"method": "Perturbation theory in r²SCAN+rVV10 by our DFT code, on a shifted 2×2×2 mesh, with the ions' part from the harmonic modes at Γ. One soft mode can dominate that part in a cell.", "known_error": "These weren't themselves checked against measurements. In 356 oxide cells both constants were a median 2% above those of a method in VASP, whose static constant erred by about 25% against measured oxides. That one was 1.6 to 1.8 times too high for five of nine films with much La or Zr, and only 0.4 to 0.6 of the four highest measured constants, those of Nb₂O₅, SrTa₂O₆, LaLuO₃ and a bismuth borate.", "electronic_dielectric_constant": 4.31, "static_dielectric_constant": 14.6, "mean_born_charges_e": {"Hf": 4.87, "In": 3.48, "O": -2.15, "Sn": 4.18}}, "run_times": ["r²SCAN+rVV10 relaxation, perturbation theory with a field and Allen–Feldman sums in our DFT code (101 atoms): 620 s on 16 vCPUs (AMD EPYC)."]}